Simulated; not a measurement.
{"formula": "Mg3Ti2Al18", "space_group": "Fd-3m", "property": "surface energy and work function", "of": {"face": "(1 0 0)", "terminations": ["4 Al, with Al at 0.67 Å beneath it as cut", "2 Al, with MgAl4 at 0.73 Å beneath it as cut"]}, "method": {"name": "r²SCAN on a slab", "program": "dft", "known_error": "In our r²SCAN tests, work functions were 0.2 eV too low on average and up to 0.7 (37 faces of 16 crystals), and five elements' mean surface energies within 21% of measurement; compounds' are untested."}, "notes": ["The surface stress is rough: in our test on one face of a metal, it went from 0.8 to 1.9 N/m with the mesh and the thickness.", "The cut breaks 24.2 Al–Al (2.73 to 2.96 Å), 18.6 Mg–Al (3.13 to 3.24 Å), 5.6 Ti–Al (2.60 to 2.84 Å) and 1.9 Mg–Mg (3.17 Å) bonds per nm², for the two new faces together.", "The slab's two sides differ, so its energy and stress are their means, and any pair of numbers is in the order of the terminations.", "The slab is bare and stoichiometric. A learned potential (PET-OMat) chose its cut and starting positions, from which r²SCAN relaxed it, with its middle held. A reconstruction may have been missed, and no other thickness was tried."], "values": {"mean_surface_energy_J_per_m2": 1.28, "work_function_eV": [4.2, 4.0], "mean_tensile_surface_stress_averaged_over_directions_N_per_m": 1.2, "outer_atoms_move_out_from_slab_middle_A": [{"Al": -0.15}, {"Al": -0.13}]}, "structure": {"origin_choice": 2, "cell": {"a": 14.657}, "sites": [["Mg", "8a", 0.125, 0.125, 0.125], ["Mg", "16c", 0, 0, 0], ["Ti", "16d", 0.5, 0.5, 0.5], ["Al", "48f", 0.4865, 0.125, 0.125], ["Al", "96g", 0.0589, 0.0589, 0.3253]], "relaxed_in": "r²SCAN", "starting_structure": "a calculated one from the Materials Project", "slab": {"atoms": 92, "thickness_A": 14.7, "surface_cell": {"a": 10.36, "b": 10.36, "gamma": 90.0}}}, "ground_state": {"method": "r²SCAN", "program": "dft", "energy_above_hull_meV_per_atom": 0, "magnetic_order": "none"}, "notes_on_the_results": {"notes": ["Another cut of this face gives 1.28 J/m², as the mean of its two sides."]}, "run_times": {"this_property": ["The learned potential PET-OMat, first guess at the structure, which DFT may not use (46 atoms): 9 s on 4 vCPUs (AMD EPYC).", "The learned potential PET-OMat, screening and relaxations of candidate slabs, 4 runs: from 56 s (at most 112 atoms, 1 face) to 3.0 min (at most 200 atoms, 4 faces) on 16 vCPUs (Intel Xeon), summing to 7.2 min.", "r²SCAN relaxation in a fixed cell, 5 runs (92 atoms, cell with vacuum): from 58 s (16 k-points, 5 steps) to 2.1 min (16 k-points, 7 steps) on 16 vCPUs (AMD EPYC), summing to 8.4 min.", "r²SCAN single point, 8 runs: from 60 s (92 atoms, 36 k-points, cell with vacuum) to 3.0 min (92 atoms, 24 k-points, cell with vacuum) on 16 vCPUs (AMD EPYC), summing to 13 min.", "Together these used 7.7 vCPU-hours.", "These runs were for 5 cuts of its faces together."]}}